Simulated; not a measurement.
{"formula": "La8PtP3Te4", "space_group": "R-3m", "property": "magnetic moments under pressure", "method": {"name": "r²SCAN+rVV10, from cells of slightly less and more volume with the shape and atoms relaxed, at 0 K", "program": "dft", "known_error": "In our tests of r²SCAN on three strongly magnetic metals, the net moment's fall with pressure was within 12% of the measured one in two of them, but three times too small in YFe₂, and in 29 crystals whose d ln m/d ln V was 1 or more, another meta-GGA found no magnetic order in half, and typically differed by a factor of two in the rest."}, "notes": ["The values leave out spin–orbit coupling."], "caution": "The crystal's structure or ground state is in some doubt; see the notes after the results.", "values": {"log_moment_slope_with_log_volume": 2.63, "hydrostatic_bulk_modulus_GPa": 65.5}, "structure": {"cell": {"a": 8.764, "c": 22.146}, "sites": [["La", "6c", 0, 0, 0.2607], ["La", "18h", 0.1675, 0.8325, 0.594], ["Pt", "3a", 0, 0, 0], ["P", "9e", 0.5, 0, 0], ["Te", "3b", 0, 0, 0.5], ["Te", "9d", 0.5, 0, 0.5]], "relaxed_in": "r²SCAN+rVV10", "starting_structure": "a calculated one from the Alexandria database"}, "ground_state": {"method": "r²SCAN+rVV10", "program": "dft", "energy_above_hull_meV_per_atom": 32, "magnetic_order": "ferromagnetic", "kind_of_order_is_decided_in_this_method": false}, "notes_on_the_results": {"notes": ["With 2% less and more volume (steps of 0.02 in ln V), and the shape and atoms relaxed, in the same magnetic order, the pressure changes by +1.37 and −1.25 GPa, which is a bulk modulus of 65.5 GPa. Each 1% of volume changes a by 0.33% and c by 0.34%.", "The integral of the spin density's size, which is 0.13 μB per atom, changes by −5.18% when squeezed and by +5.35% when stretched, so d ln m/d ln V is 2.63. The net moment changes by −0.074 and +0.077 μB per formula unit.", "The remaining notes are on the crystal's structure and ground state.", "The magnetic order is undecided, since a rougher run with opposed spins, which are slight within the atomic spheres, ended near or below parallel spins and wasn't followed up. DFT often gives a metal weak moments that the real one lacks, so this one's may not be real."]}, "run_times": {"this_property": ["r²SCAN+rVV10 relaxation in a fixed cell, 5 runs (16 atoms, 6×6×6 k-mesh, spin-polarised): from 27 s (1 step) to 1.9 min (3 steps) on 16 vCPUs, summing to 4.6 min."]}}